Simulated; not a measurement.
{"formula": "Cs3Na2I3Cl2", "space_group": "I4/mmm", "property": "spin–orbit splittings at the band edges", "method": {"name": "r²SCAN with spin–orbit coupling", "program": "dft", "known_error": "In our tests on 11 semiconductors with no atom heavier than tellurium, r²SCAN's split-off energies were typically 5% under the measured ones (in Carrier and Wei, arXiv:cond-mat/0403409), while its gaps are usually too narrow, and its spin splittings have had only one test against measurement (Sakano et al., arXiv:1205.3005)."}, "notes": ["The bands, and so the gap, were made self-consistent with spin–orbit coupling, with no atom moved.", "The crystal has an inversion, which with time reversal keeps every level twofold, so no band's spins are split.", "Coordinates of k are in the reciprocal axes of the conventional cell.", "The remaining notes are on the crystal's structure and ground state.", "The gap of a halide in r²SCAN+rVV10 is typically 25 to 35% too narrow, by our tests.", "With spin–orbit coupling a gap in r²SCAN+rVV10 is usually too narrow, so it needn't be nearer the real one than the gap without."], "structure": {"cell": {"a": 5.348, "c": 29.375}, "sites": [["Cs", "2a", 0, 0, 0], ["Cs", "4e", 0, 0, 0.3614], ["Na", "4e", 0, 0, 0.2284], ["I", "2b", 0, 0, 0.5], ["I", "4e", 0, 0, 0.1259], ["Cl", "4d", 0, 0.5, 0.25]], "relaxed_in": "r²SCAN+rVV10", "starting_structure": "a calculated one from the Alexandria database"}, "values": {"r²SCAN_gap_without_the_coupling_eV": 4.35, "r²SCAN_gap_with_the_coupling_eV": 4.04, "valence_top_at": "zone-boundary point k = (0, 0, 1)", "conduction_bottom_at": "Γ", "valence_spin_splitting_meV": 0, "valence_spin_splitting_coefficient_α_eV_Å": 0, "conduction_spin_splitting_meV": 0, "conduction_spin_splitting_coefficient_α_eV_Å": 0}, "ground_state": {"method": "r²SCAN+rVV10", "program": "dft", "energy_above_hull_meV_per_atom": 70, "magnetic_order": "none"}, "notes_on_the_results": {"notes": ["Without the coupling, neither edge is a threefold level that lies clear of the other bands, so no split-off energy is given."]}, "run_times": {"this_property": ["r²SCAN single point, 2 runs (10 atoms): 9 s (25 k-points) and 20 s (100 k-points) on 4 vCPUs (Intel Xeon).", "r²SCAN single point with band energies, 2 runs (10 atoms, 25 k-points): 16 s (bands at 6 k-points) and 21 s (bands at 29 k-points) on 4 vCPUs (Intel Xeon).", "r²SCAN+SOC single point with band energies (10 atoms, 25 k-points, with a search for the band edges over many further k-points): 21 s on 16 vCPUs (Intel Xeon).", "Together these used 10 vCPU-minutes."]}}